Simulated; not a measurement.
{"formula": "FeAl0.5Si0.5", "space_group": "Pm-3m", "property": "random alloy", "of": {"alloy": "FeAl1-xSix", "x": 0.5}, "method": {"name": "r²SCAN on a special quasirandom cell of 60 atoms, at 0 K and without the entropy of mixing", "program": "The DFT code, and icet 4.0 for the arrangement", "known_error": "We have no test on such alloys, and in our tests on eight alloys of two metals, the mixing energy missed the measured or fitted one by 17 meV per atom on average, and by 48 in Cu–Au."}, "notes": ["Those differ slightly, which adds to the error of any difference between the runs, and can by itself fail a check.", "The cell's spins were started in the antiferromagnetic order that was found for FeAl. No other start was tried, so a lower state may exist, and a real alloy's spins may be disordered. The mixing energy is taken from each end member's own lowest state, which for FeSi has no moments.", "In our tests on metals, r²SCAN made strong magnets' moments 14% too large on average, and gave moments to many that have no magnetic order, which can also shift a mixing energy.", "The distances are means over each shared site's 14 nearest atoms.", "r²SCAN puts the magnetic metals Cr, Fe and Co too low in energy beside many of their compounds, so one that has been made can seem unstable, most of all where that element is among its competing phases. In our tests, the formation energies of CoSb, Co₂P, Zr₂Co, HfCo₂, FeGe, FeSi and Cr₃Si lay about 0.1 to 0.2 eV per atom above measured ones, but those of Pt's alloys with Cr or Fe (CrPt₃, FePt, FePt₃ and Fe₃Pt) lay about as far below."], "structure": {"cell": {"a": 2.787}, "sites": [["Fe", "1a", 0, 0, 0], [{"Al": 0.5, "Si": 0.5}, "1b", 0.5, 0.5, 0.5]], "relaxed_in": "r²SCAN", "starting_structure": "one between the relaxed FeAl and FeSi, both begun in the structure of FeAl, which is a measured one from the Crystallography Open Database"}, "values": {"mixing_energy_meV_per_atom": -16.3, "interaction_parameter_eV_per_shared_site": -0.13, "formation_energy_eV_per_atom": -0.25, "net_spin_moment_μB_per_atom": null, "mean_sizes_of_spin_moments_in_atomic_spheres_μB": {"Fe": 0.3}, "density_g_per_cm3": 6.39, "volume_Å3_per_atom": 10.83, "volume_above_vegards_law_percent": -4.6, "mean_nearest_neighbour_distances_Å": {"Fe–Al": 2.45, "Fe–Si": 2.39, "Al–Al": 2.77, "Al–Si": 2.77, "Si–Si": 2.84}}, "ground_state": {"method": "r²SCAN", "program": "dft", "energy_above_hull_meV_per_atom": 29}, "notes_on_the_results": {"notes": ["Among measured and predicted phases the hull is of Fe6AlSi5 (Immm), Fe3Al4 (C2/m) and Fe2Al (P-3m1), and lies 45 meV per atom below the end members in this structure, from which the mixing energy is taken.", "The mixing energy takes the end members on the cell's own k-points, and would be −16.1 meV per atom with them on their usual meshes. In our tests on small cells of metals, the k-points left errors of up to 4 meV per atom in the mixing energy.", "The structure is the supercell's average, in FeAl's symmetry, and the atoms lie up to 0.22 Å from its sites. A learned potential took the relaxation's first steps, and DFT finished it.", "The formation energy is relative to ferromagnetic bcc Fe, diamond Si and fcc Al.", "Another structure of this formula, one from OQMD in space group Pm-3m, is level with the crystal, and has nearly the same volume.", "The cell's net moment of 0.03 μB per atom doesn't count as a value, since it may depend on this one arrangement, and on how its spins were started."]}, "run_times": {"this_property": ["r²SCAN single point, 43 runs: from 2 s (2 atoms, 3,456 k-points, light settings) to 17 s (16 atoms, 288 k-points, spin-polarised, light settings) on 4 vCPUs, summing to 5.8 min.", "r²SCAN single point, 3 runs: from 14 s (4 atoms, 2,250 k-points) to 9.5 min (60 atoms, 150 k-points, spin-polarised) on 16 vCPUs (AMD EPYC), summing to 10 min.", "r²SCAN relaxation, 9 runs: from 6 s (2 atoms, 4,000 k-points, spin-polarised, 5 steps) to 14 s (4 atoms, 4,056 k-points, spin-polarised, 7 steps) on 4 vCPUs, summing to 90 s.", "r²SCAN relaxation, 7 runs: from 5 s (4 atoms, 784 k-points, spin-polarised, 10 steps) to 5.6 min (60 atoms, 60 k-points, spin-polarised, 3 steps) on 16 vCPUs (AMD EPYC), summing to 6.3 min.", "r²SCAN single point, 7 runs (2 atoms, spin-polarised): from 1 s (500 k-points) to 7 s (3,456 k-points, light settings) on 4 vCPUs, summing to 21 s.", "r²SCAN relaxation (2 atoms, 3,456 k-points, spin-polarised, 5 steps): 18 s on 4 vCPUs (Intel Xeon 6975P-C).", "r²SCAN relaxation (60 atoms, 150 k-points, spin-polarised, 5 steps): 5.9 h on 16 vCPUs (AMD EPYC).", "r²SCAN single point with band energies, 5 runs: from 6 s (2 atoms, 1,960 k-points, bands at 14 k-points) to 11 s (2 atoms, 1,960 k-points, bands at 2,655 k-points) on 4 vCPUs (AMD EPYC), summing to 43 s.", "The learned potential PET-OMat, first guess at the structure, which DFT may not use (4 atoms): 10 s on 4 vCPUs (AMD EPYC).", "The learned potential PET-OMat, relaxations of the shaken end members, with the choice of their supercell (60 atoms): 20 s on 4 vCPUs (AMD EPYC).", "icet and the learned potential PET-OMat, search for a special quasirandom structure, and its relaxation to start DFT from (60 atoms): 24 s on 4 vCPUs (AMD EPYC).", "r²SCAN relaxation, unconverged (60 atoms, 60 k-points, spin-polarised, 7 steps): 15 min on 16 vCPUs (AMD EPYC).", "Together these used 104 vCPU-hours.", "Its runs, timed or not, include those on its pure end members."]}}